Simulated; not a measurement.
{"formula": "Sc3NiN", "space_group": "Cmcm", "property": "a calculation that gave no result", "of": {"calculation": "magnetocrystalline anisotropy", "settings": {"functional": "r2SCAN", "self-consistent": false}}, "method": {"name": "magnetocrystalline anisotropy, for the crystal as relaxed in r²SCAN", "program": "dft"}, "caution": "The crystal's structure or ground state is in some doubt; see the notes after the results.", "structure": {"cell": {"a": 3.248, "b": 11.387, "c": 8.542}, "sites": [["Sc", "4c", 0, 0.0632, 0.25], ["Sc", "8f", 0, 0.3719, 0.0608], ["Ni", "4c", 0, 0.745, 0.25], ["N", "4a", 0, 0, 0]], "relaxed_in": "r²SCAN", "starting_structure": "a calculated one from the Alexandria database"}, "ground_state": {"method": "r²SCAN", "program": "dft", "energy_above_hull_meV_per_atom": 90, "magnetic_order": "ferromagnetic", "kind_of_order_is_decided_in_this_method": false}, "notes_on_the_results": {"notes": ["The anisotropy is not settled, since the spins' response to spin–orbit coupling could not be solved.", "The remaining notes are on the crystal's structure and ground state.", "The magnetic order is undecided, since a rougher run with opposed spins, which are slight within the atomic spheres, ended near or below parallel spins and wasn't followed up. DFT often gives a metal weak moments that the real one lacks, so this one's may not be real."]}, "run_times": {"this_calculation": ["r²SCAN single point with force-theorem magnetic anisotropy, stopped by an error (10 atoms, 324 k-points, spin-polarised): 58 s on 16 vCPUs (Intel Xeon)."]}}